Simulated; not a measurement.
{"formula": "ScPd8Bi2", "space_group": "C2/m", "property": "Bader charges", "method": {"name": "r²SCAN, with Bader's analysis of the density", "program": "our DFT code", "known_error": "In our tests on over 100 crystals, our DFT code's and VASP's mean charges of an element differed by 0.01 e in the median, and by about 0.3 e at most, in perchlorates, where our DFT code's match a calculation with all the electrons."}, "notes": ["Sites are numbered by element in the order of the structure's list, and are given only where an element's atoms differ by 0.05 e or more.", "A Bader charge is not an oxidation state: in a salt it's usually smaller, and in an alloy it also counts how the atoms share the space.", "Our own script averages the atoms' charges, and gives any maximum of the density on a bond between two like atoms of a non-metal or metalloid to those atoms.", "Electrons between the atoms, as in an electride, count as an atom's unless the density has a maximum there.", "The values leave out spin–orbit coupling."], "values": {"mean_charges_e": {"Sc": 1.68, "Pd": -0.34, "Bi": 0.54}, "charges_of_unlike_sites_e": {"Pd1": -0.3, "Pd2": -0.33, "Pd3": -0.38, "Pd4": -0.36}, "mean_basin_volumes_Å3": {"Sc": 10.0, "Pd": 17.5, "Bi": 20.5}}, "structure": {"cell": {"a": 15.297, "b": 4.07, "c": 6.514, "beta": 109.54}, "sites": [["Sc", "2a", 0, 0, 0], ["Pd", "4i", 0.0818, 0, 0.4507], ["Pd", "4i", 0.1726, 0, 0.9272], ["Pd", "4i", 0.3657, 0, 0.8085], ["Pd", "4i", 0.4626, 0, 0.2606], ["Bi", "4i", 0.2971, 0, 0.3397]], "relaxed_in": "r²SCAN", "starting_structure": "a calculated one from the Alexandria database"}, "ground_state": {"method": "r²SCAN", "program": "our DFT code", "energy_above_hull_meV_per_atom": 40, "magnetic_order": "none"}, "run_times": {"this_property": ["Our DFT code, r²SCAN single point with Bader charges (11 atoms, 450 k-points): 26 s on 16 vCPUs (Intel Xeon)."]}}